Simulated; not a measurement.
{"formula": "K3Ni2Cl7", "space_group": "I4/mmm", "property": "band gap", "method": {"name": "HSE06, without phonons or spin–orbit coupling", "program": "dft", "known_error": "In our tests on 44 magnetic insulators of 3d metals, HSE06 missed the measured gap, mostly an edge of absorption, by 0.7 eV on average, and was usually too wide."}, "notes": ["Whether the gap is direct is judged in the zone of the magnetic cell, which is twice as large as the crystal's primitive cell and folds its bands.", "Excitations within a partly filled d shell can absorb light far below this gap.", "The remaining notes are on the crystal's structure and ground state.", "r²SCAN+U can choose the wrong magnetic order, or give one to a crystal that really has none."], "values": {"band_gap_eV": 3.85, "gap_type": "indirect", "least_direct_gap_eV": 3.89, "sizes_of_the_largest_moments_within_atomic_spheres_μB": {"Ni": 1.66}}, "structure": {"cell": {"a": 4.831, "c": 24.98}, "sites": [["K", "2a", 0, 0, 0], ["K", "4e", 0, 0, 0.1812], ["Ni", "4e", 0, 0, 0.4017], ["Cl", "2b", 0, 0, 0.5], ["Cl", "4e", 0, 0, 0.3065], ["Cl", "8g", 0, 0.5, 0.0952]], "relaxed_in": "r²SCAN+U (U = 2.4 eV on Ni)", "starting_structure": "a calculated one from the Alexandria database"}, "ground_state": {"method": "r²SCAN+U", "program": "dft", "energy_above_hull_meV_per_atom": 21, "band_gap_eV": 2.83, "magnetic_order": "antiferromagnetic"}, "run_times": {"this_property": ["HSE06 single point with band energies (24 atoms, 15 k-points, bands at 5 k-points, spin-polarised): 93 s on 16 vCPUs (Intel Xeon)."]}}